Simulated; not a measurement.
{"title": "The residual resistivity of amorphous Ru48Al12O40", "composition, at.%": {"Ru": 47.9, "Al": 12.1, "O": 40.0}, "series": ["The residual resistivity of amorphous Ru–Al–O with Ru:Al about 4:1", "The residual resistivity of amorphous Ru–Al–O with about 40 at.% O"], "method": "The Kubo–Greenwood formula, summed by our own script on the levels and velocities of plane-wave PAW DFT in VASP 6.6.1, in r²SCAN, PBEsol and LDA, all on structures that PBEsol relaxed at 520 eV on 2×2×2 k-points. Each method has one self-consistent run on each cell, on 8 other inequivalent k-points, at 400 eV, with a Gaussian smearing of 0.1 eV and the PBE PAW datasets O, Al and Ru. The runs have no spin, and no moments were tried. A periodic cell conducts perfectly by itself, so each one's conductivity, as a mean over directions, was summed with an added scattering rate η of 0.1 to 0.5 eV (a Lorentzian's half width), and fitted to 1/(ρ + aη) + cη. The result is the cells' mean ρ, and the extrapolation is our own. The atoms are at rest, so it leaves out phonons, as well as grain boundaries, surfaces, spin–orbit coupling and localisation beyond the cell.", "structures found by": "Three glasses of 140 atoms in a cube were quenched on the learned potential PET-MAD-XS, which has no spin, with every mass set to 40 u. Each random packing was held at 4200 K for 4 ps, cooled to 1260 K at a fixed volume, in 20 ps, and then further at zero pressure. The learned potential PET-MAD relaxed its atoms, and PBEsol then relaxed those and its volume. That is a far faster quench than any real one, and a deposited film may be less dense, differently ordered, partly crystalline or of several phases.", "our tests": "We haven't tested the size of the glass's cell, or the speed of its quench.", "lab check": "This method missed its lab check on glasses. r²SCAN (or PBEsol, for one with moments) was off by a factor of 1.5 on average, where our limit for passing is 1.35, against the measured resistivities of 14 amorphous alloys of transition metals with Si, Al or N. It was too low for 12 of them, and sevenfold too low for the richest in Si. It also put two of Ti with Si in the wrong order, among three pairs that differ only in composition. All were of two elements, only one had N, and none had Cu, Ru, Rh, Ir, B, C, O or two transition metals.", "doubts": ["Some of these results are doubtful; see the notes after them."], "results": {"r²SCAN": {"the residual resistivity, in µΩ·cm": 312, "the same from each cell alone, µΩ·cm": [325, 328, 282], "the same from η of 0.2 to 0.6 eV, µΩ·cm": 301, "states at the Fermi level, per eV and atom": 0.55}, "PBEsol": {"the residual resistivity, in µΩ·cm": 291, "the same from each cell alone, µΩ·cm": [299, 310, 265], "the same from η of 0.2 to 0.6 eV, µΩ·cm": 282, "states at the Fermi level, per eV and atom": 0.59}, "LDA": {"the residual resistivity, in µΩ·cm": 289, "the same from each cell alone, µΩ·cm": [297, 308, 264], "the same from η of 0.2 to 0.6 eV, µΩ·cm": 280, "states at the Fermi level, per eV and atom": 0.59}}, "the methods' range, as % of their mean": 8, "each element's rough share of the states at the Fermi level within the atoms' spheres, in r²SCAN, %": {"Ru": 93, "Al": 0, "O": 8}, "the relaxed cells, in PBEsol": {"density, g/cm³": 7.88, "shortest and typical distance from an atom of the first element to the nearest of the second, Å": {"Al–Al": [2.56, 2.82], "Al–O": [1.7, 1.77], "Al–Ru": [2.83, 3.17], "O–O": [2.31, 2.54], "O–Ru": [1.81, 2.01], "Ru–Ru": [2.3, 2.49]}}, "the first cell": {"vectors, Å": [[11.905, 0.0, 0.0], [0.0, 11.905, 0.0], [0.0, 0.0, 11.905]], "atoms, Å": [["O", 0.59, 9.83, 8.61], ["O", 10.62, 11.0, 10.92], ["O", 4.22, 0.71, 6.88], ["O", 9.73, 4.97, 1.47], ["O", 10.27, 3.1, 10.26], ["O", 2.75, 5.46, 5.11], ["O", 8.0, 2.31, 0.97], ["O", 8.08, 0.09, 11.08], ["O", 5.92, 6.09, 7.45], ["O", 2.99, 4.53, 0.2], ["O", 11.63, 0.64, 9.02], ["O", 8.28, 5.46, 6.07], ["O", 5.11, 2.74, 11.65], ["O", 3.79, 2.78, 9.04], ["O", 5.71, 5.23, 4.87], ["O", 1.1, 2.99, 9.63], ["O", 8.22, 3.57, 3.5], ["O", 7.18, 4.58, 0.71], ["O", 1.09, 3.57, 5.78], ["O", 8.32, 10.22, 5.5], ["O", 5.36, 4.11, 2.46], ["O", 9.76, 3.38, 5.4], ["O", 1.57, 4.97, 8.06], ["O", 6.03, 1.26, 8.54], ["O", 4.13, 5.2, 10.0], ["O", 7.14, 5.99, 9.94], ["O", 10.84, 5.2, 3.9], ["O", 6.52, 8.17, 4.94], ["O", 6.31, 3.38, 7.31], ["O", 9.5, 6.86, 8.86], ["O", 2.81, 1.89, 11.16], ["O", 8.33, 1.1, 5.69], ["O", 9.0, 9.41, 9.23], ["O", 4.08, 2.98, 5.95], ["O", 7.57, 10.87, 7.88], ["O", 0.51, 11.52, 6.27], ["O", 2.9, 11.88, 9.41], ["O", 7.49, 3.22, 10.19], ["O", 4.21, 7.55, 5.84], ["O", 0.54, 7.02, 9.07], ["O", 6.39, 1.53, 4.08], ["O", 9.89, 8.23, 6.23], ["O", 9.6, 5.57, 10.98], ["O", 0.02, 1.66, 0.01], ["O", 11.19, 2.98, 7.69], ["O", 8.62, 6.34, 3.66], ["O", 5.41, 9.92, 6.15], ["O", 10.03, 10.93, 7.31], ["O", 1.89, 1.68, 7.56], ["O", 10.7, 5.67, 6.92], ["O", 8.86, 1.46, 8.36], ["O", 7.8, 8.0, 7.46], ["O", 10.7, 0.54, 4.56], ["O", 0.18, 4.53, 0.16], ["O", 10.52, 2.36, 2.56], ["O", 8.73, 4.03, 8.23], ["Al", 10.0, 4.03, 6.98], ["Al", 9.23, 6.74, 7.05], ["Al", 8.43, 3.85, 1.8], ["Al", 6.8, 3.04, 11.77], ["Al", 2.32, 1.68, 9.31], ["Al", 6.58, 4.88, 6.38], ["Al", 1.03, 3.27, 7.61], ["Al", 4.76, 2.43, 7.6], ["Al", 10.5, 1.92, 8.93], ["Al", 11.64, 11.25, 7.91], ["Al", 11.89, 3.17, 10.98], ["Al", 8.71, 0.2, 7.15], ["Al", 8.83, 9.55, 7.2], ["Al", 9.07, 4.78, 4.5], ["Al", 8.91, 4.31, 9.97], ["Al", 7.45, 2.59, 8.5], ["Al", 3.78, 3.5, 10.72], ["Ru", 9.5, 9.13, 1.79], ["Ru", 7.69, 8.96, 0.15], ["Ru", 0.89, 8.61, 10.39], ["Ru", 2.26, 7.34, 5.08], ["Ru", 11.6, 7.85, 0.72], ["Ru", 5.49, 9.72, 4.09], ["Ru", 4.25, 0.88, 0.35], ["Ru", 0.48, 2.85, 3.01], ["Ru", 5.3, 9.42, 11.32], ["Ru", 5.32, 6.98, 3.9], ["Ru", 5.87, 7.96, 6.87], ["Ru", 7.88, 7.82, 9.55], ["Ru", 11.66, 7.87, 5.05], ["Ru", 6.43, 7.01, 11.53], ["Ru", 7.96, 0.72, 2.12], ["Ru", 9.36, 1.84, 4.07], ["Ru", 4.69, 1.29, 4.98], ["Ru", 3.45, 7.68, 7.8], ["Ru", 0.84, 5.28, 4.63], ["Ru", 6.45, 11.53, 0.19], ["Ru", 4.35, 2.49, 2.75], ["Ru", 0.68, 6.44, 7.0], ["Ru", 1.35, 6.14, 0.09], ["Ru", 10.96, 6.81, 10.3], ["Ru", 9.55, 9.17, 4.32], ["Ru", 1.06, 7.13, 2.85], ["Ru", 5.18, 9.37, 8.81], ["Ru", 7.62, 7.57, 2.52], ["Ru", 11.66, 5.02, 2.03], ["Ru", 3.4, 8.28, 10.23], ["Ru", 5.73, 11.49, 7.33], ["Ru", 0.75, 0.6, 4.26], ["Ru", 3.45, 6.67, 2.18], ["Ru", 9.18, 6.8, 0.59], ["Ru", 2.26, 6.07, 9.57], ["Ru", 1.26, 8.73, 7.04], ["Ru", 5.51, 0.19, 2.79], ["Ru", 2.43, 0.13, 6.29], ["Ru", 2.47, 2.65, 4.69], ["Ru", 9.76, 11.36, 3.19], ["Ru", 7.26, 10.18, 2.44], ["Ru", 2.99, 8.95, 3.24], ["Ru", 11.87, 10.33, 0.38], ["Ru", 9.4, 11.32, 0.54], ["Ru", 2.94, 10.7, 11.09], ["Ru", 5.43, 8.37, 1.66], ["Ru", 11.7, 9.33, 2.89], ["Ru", 1.61, 10.89, 2.23], ["Ru", 3.34, 11.35, 3.98], ["Ru", 1.16, 10.07, 4.94], ["Ru", 4.0, 4.81, 3.8], ["Ru", 2.26, 4.33, 2.07], ["Ru", 10.34, 7.08, 2.97], ["Ru", 5.85, 5.81, 1.67], ["Ru", 3.4, 9.55, 5.92], ["Ru", 7.28, 11.72, 4.55], ["Ru", 1.6, 0.57, 0.25], ["Ru", 3.92, 6.37, 11.71], ["Ru", 10.02, 9.11, 10.98], ["Ru", 2.24, 8.67, 0.71], ["Ru", 11.49, 0.71, 1.74], ["Ru", 5.43, 6.81, 9.23], ["Ru", 7.27, 10.37, 9.98], ["Ru", 5.08, 11.67, 9.88], ["Ru", 4.07, 10.49, 1.44], ["Ru", 2.78, 10.12, 8.41], ["Ru", 2.36, 1.37, 2.45]]}, "notes_on_the_results": {"doubts": ["Above about 300 µΩ·cm, localisation and the functionals' too small gaps matter, so the true value may be far higher.", "Its elements have begun to part, on the scale of the whole cell, so the value may depend on the cell's size."]}, "run_times": ["melting and quenching, on the learned potential PET-MAD-XS, 3 runs (140 atoms): 1,740 to 1,776 s each on 4 vCPUs (AMD EPYC).", "relaxations with the learned potential PET-MAD, and not DFT, 3 runs (140 atoms): 34 to 46 s each on 4 vCPUs (AMD EPYC).", "PBEsol relaxation, in VASP, 7 runs (140 atoms): 416 to 3,294 s each on 32 vCPUs (AMD EPYC, Intel Xeon).", "r²SCAN single point with optical matrix elements, in VASP, 3 runs (140 atoms): 997 to 2,034 s each on 32 vCPUs (AMD EPYC, Intel Xeon).", "PBEsol single point with optical matrix elements, in VASP, 3 runs (140 atoms): 777 to 1,034 s each on 32 vCPUs (AMD EPYC).", "LDA single point with optical matrix elements, in VASP, 3 runs (140 atoms): 825 to 1,224 s each on 32 vCPUs (AMD EPYC)."]}